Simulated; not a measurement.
{"material": "perovskite SrTiO₃ with 1 Zr for Ti in 4 formula units, as a (001) film at +3% biaxial strain", "wanted": "its permittivity, soft modes and gap, as a capacitor's dielectric", "series": ["perovskite SrTiO₃ with 1 Zr for Ti in 4 formula units, as a (001) film under biaxial strain: the strain changes", "perovskite SrTiO₃ with 1 M for Ti in 4 formula units, as a (001) film at +3% biaxial strain: M changes"], "method": "Plane-wave PAW DFT in VASP 6.6.1 (a patched build, r10), at 0 K and without spin, in a neutral periodic cell, Sr₄Ti₃ZrO₁₂. It has a cutoff of 600 eV, mostly the GW potentials, a correction for Pulay stress, and 16 k-points, moved a quarter of a step off Γ. The learned potential PET-MAD searched for distortions from 33 shaken starts, and PBEsol relaxed its lowest minimum. Each functional relaxed the atoms and the lattice itself, and went on downhill wherever a vibration at Γ was unstable, alone or with a strain, whose stiffness was taken from the learned potential. So only distortions with this cell's period were tried. The film is a bulk cell with no surfaces, which can stretch and shear out of its plane. Its strain is counted from the stress-free cell's lattice in the same functional, made cubic at its own volume, and is positive in tension. Force constants are by central differences: along all 57 directions in PBEsol, and along the soft and polar ones (12 in r²SCAN+rVV10 and 12 in the LDA) in the others, with PBEsol's between the rest. Optical permittivities and Born charges are by perturbation theory, which VASP doesn't have for meta-GGAs. So each permittivity that is labelled r²SCAN+rVV10 has that functional's structure and forces, but PBEsol's optical part and Born charges on that structure. For fields of 1 MV/cm, the atoms are relaxed at fixed strain under the field's forces on their zero-field Born charges, with the symmetry that the field leaves. Gaps are on a finer mesh through Γ. A hybrid's is for the r²SCAN+rVV10 structure, as PBEsol's gap there plus the hybrid's change from it on a coarse mesh. The dielectric-dependent hybrid is PBE0 with its share of exact exchange set to 1 over PBEsol's mean optical permittivity there.", "definitions": "Permittivities are relative and at fixed strain, for one domain with classical ions at 0 K, and have no part from moving walls, hopping defects or carriers. a, b and c are the conventional axes of the ideal perovskite structure, as this cell deforms them. Where it shears them, values along a, b and c are along the three perpendicular directions that lie nearest to them. A mean is a third of the trace. A numerical range is for every force constant being 0.1 eV/Å² stiffer or softer, and a permittivity is given as over a value where a direction that carries a dipole is too flat to resolve. The permittivity between two fields is the change in electric displacement over the change in field, each applied to the relaxed cell. An axis's soft mode is the lowest transverse vibration that gives at least a tenth of the ions' permittivity along it, or else the one that gives most. Where several give about a tenth, a slight change in the forces can change which that is. Even with no strain, a film's plane can split equal vibrations, and so their share. A negative frequency is an imaginary one. A polar distortion is one that allows a polarisation which the ions on their ideal sites wouldn't, and may be only a dopant's off-centring. Shifts are from the nearest ideal sites, less the anions' mean shift. Their polarisation has no part from the electrons, and includes that of the atoms that move around a dopant or vacancy, which isn't ferroelectricity. Space groups hold within 0.012 Å, and coordinations are Hoppe's effective ones. A cell's framework is the bonds of the cations on Ti's sites, up to 1.3 times each one's mean length. The cell counts as its phase while it keeps most of the ideal framework's bonds, gains few others, and keeps roughly its shape, so it may be tilted, distorted, or rebuilt around a dopant.", "known_errors": ["Against measurements, where the first method is judged by marks that were set beforehand. In these checks alone, a cell with any polar distortion counts as having a 1/ε of 0, since none of the measured crystals is ferroelectric.", "1/ε of titanates and KTaO₃ at room temperature, in r²SCAN+rVV10, PBEsol and the LDA: 5 values are off by a mean 46%, 61% and 32%, or with signs −43%, −61% and −12% (mark 20%). That misses. Scored again afterwards, with each polar cell's own permittivity: 5 values are off by a mean 36%, 42% and 32%, or with signs −33%, −41% and −12%.", "1/ε of rutile, titanates and BaZrO₃ under 50 K, in r²SCAN+rVV10, PBEsol and the LDA: 6 values are off by a mean 32%, 49% and 31%, or with signs −27%, −49% and −2.7% (mark 20%). That misses.", "1/ε between undoped oxides or their axes, in r²SCAN+rVV10, PBEsol and the LDA: 20 changes are off by 23%, 24% and 26% of their mean size (mark 50%); the sign is right in 20, 20 and 20 of 20 (mark 80%). That passes. Scored again afterwards, with each polar cell's own permittivity: 20 changes are off by 24%, 26% and 26% of their mean size; the sign is right in 20, 19 and 20 of 20.", "1/ε with doping or alloying, in rutile, perovskites and MgO, where Al in rutile has only a sign, in r²SCAN+rVV10, PBEsol and the LDA: 7 changes are off by 132%, 122% and 136% of their mean size (mark 50%); the sign is right in 8, 5 and 7 of 10 (mark 80%). That misses. Scored again afterwards, with each polar cell's own permittivity: 7 changes are off by 62%, 72% and 63% of their mean size; the sign is right in 8, 6 and 7 of 10.", "Whether a crystal, alloy or strained film is ferroelectric when cold, in r²SCAN+rVV10, PBEsol and the LDA: it's right in 17, 15 and 17 of 19 (mark 80%). That passes.", "Anatase's soft mode under strain, with no measurement on strained rutile, in r²SCAN+rVV10, PBEsol and the LDA: 3 changes are off by 113%, 121% and 62% of their mean size (mark 50%); the sign is right in 3, 3 and 3 of 3 (mark 100%). That misses.", "SrTiO₃'s permittivity between ±1 MV/cm at room temperature, from a fit that is probably extrapolated, and which of two directions in rutile a field lowers more, in r²SCAN+rVV10, PBEsol and the LDA: 1 value is off by 39%, 54% and 17%, or with signs 39%, 54% and 17% (mark 30%); the sign is right in 1, 1 and 1 of 1 (mark 100%). That misses.", "Undoped oxides' soft modes at room temperature, in r²SCAN+rVV10, PBEsol and the LDA: 11 values are off by a mean 17%, 27% and 15%, or with signs −14%, −27% and −9% (mark 15%). That misses.", "Lattice constants from rutile to RuO₂, IrO₂ and SnO₂, in r²SCAN+rVV10, PBEsol and the LDA: 6 changes are off by 10%, 17% and 16% of their mean size (mark 20%); the sign is right in 6, 6 and 6 of 6 (mark 100%). That passes.", "Undoped oxides' lattice constants at room temperature, in r²SCAN+rVV10, PBEsol and the LDA: 12 values are off by a mean 0.2%, 0.3% and 1.2%, or with signs −0.2%, −0.3% and −1.2% (mark 0.5%). That passes.", "Undoped oxides' optical permittivity, which for the first method is PBEsol's on its structure, in r²SCAN+rVV10, PBEsol and the LDA: 7 values are off by a mean 15%, 16% and 15%, or with signs 15%, 16% and 15% (mark 10%). That misses.", "Undoped oxides' gaps, mostly optical ones, in HSE06, the dielectric-dependent hybrid, r²SCAN+rVV10, PBEsol and the LDA: 18 values are off by a mean 8%, 6%, 29%, 42% and 40%, or with signs −2.6%, 3.0%, −29%, −42% and −40% (mark 10%); 11 changes are off by 38%, 20%, 38%, 48% and 43% of their mean size (mark 50%); the sign is right in 10, 11, 10, 9 and 10 of 11 (mark 80%). That passes.", "Undoped SrTiO₃ is slightly ferroelectric here in r²SCAN+rVV10 and PBEsol, but not in the LDA, so a change that undoes this can raise its permittivity. The real crystal isn't polar even when cold, because of its ions' quantum motion, which is left out here.", "A ferroelectric cell's permittivity is that of one frozen domain. So a dopant or strain that makes it more polar can lower it here, and yet raise it at room temperature, by bringing the Curie point nearer. No such permittivity has a check against measurements.", "A finer k-mesh moved a soft mode's force constant by up to 0.1 eV/Å² in rutile, anatase and SrTiO₃, which is about 3% of a permittivity of 100, and 30% of one of 1,000. Equivalent axes can differ by as much. Four cases were repeated whole on finer meshes, which moved their gaps by under 1%.", "In the first 63 repeats in Quantum ESPRESSO, with other potentials, PBEsol's 1/ε differed by a median 3%. Soft crystals differed more: KTaO₃'s permittivity was about 330 here and 2,500 there, and BaO's 109 and 75.", "A doped cell is one arrangement, and not an average over them. So the arrangement, and the cell's shape, can decide the sign of a change, and of a trend with the share.", "The learned potential slightly favours polar forms. Of the first 135 cells that were searched again from another seed, two ended lower, by 1 and 4 meV per formula unit. "], "doubts": ["Some of these results are doubtful; see the notes after them."], "mean_static_permittivity": {"PBEsol": 76.5, "LDA": 68.1}, "principal_static_permittivities": {"PBEsol": [43.1, 62.4, 124], "LDA": [43.6, 58.2, 102]}, "optical_permittivity_along_a_b_c": {"PBEsol": [5.21, 5.21, 5.5], "LDA": [5.3, 5.3, 5.58]}, "soft_mode_along_a_b_c_per_cm": {"PBEsol": [62, 72, 42], "LDA": [65, 78, 41]}, "its_share_of_the_ions'_permittivity": {"PBEsol": [0.11, 0.2, 0.15], "LDA": [0.2, 0.18, 0.17]}, "the_cell's_lowest_and_highest_optical_vibration_per_cm": {"PBEsol": [42, 804]}, "gap_eV": {"PBEsol": 2.71, "LDA": 2.67, "HSE06": 4.23, "dielectric-dependent hybrid": 4.39}, "dielectric-dependent_hybrid's_share_of_exact_exchange": 0.187, "space_group": {"r²SCAN+rVV10": "P1, with a polar distortion", "PBEsol": "P1, with a polar distortion", "LDA": "P1, with a polar distortion"}, "a_b_c_A": {"PBEsol": [4.066, 4.066, 3.856], "LDA": [4.025, 4.025, 3.82]}, "angles_deg": {"PBEsol": [89.9, 89.9, 90.0], "LDA": [89.9, 90.0, 90.0]}, "volume_per_formula_unit_A3": {"PBEsol": 63.73, "LDA": 61.9}, "mean_polar_shift_of_Ti_along_a_b_c_A": {"PBEsol": [-0.153, 0.149, -0.021], "LDA": [-0.137, 0.135, -0.014]}, "polarisation_of_the_ions'_shifts_by_formal_charges_uC_per_cm2": {"PBEsol": 29.1, "LDA": 26.7}, "mean_angle_at_the_anions_that_join_octahedra_deg": {"PBEsol": 163.4, "LDA": 163.1}, "as_a_film": {"normal_along_a_b_c": [0.0, 0.0, 1.0], "mean_stress_in_the_plane_GPa": {"PBEsol": 5.6, "LDA": 6.5}, "energy_over_the_stress-free_cell_meV_per_formula_unit": {"PBEsol": 81.6, "LDA": 93.2}}, "changes": {"from": "perovskite SrTiO₃ with 1 Zr for Ti in 4 formula units, as a (001) film at 0% biaxial strain", "1000 over the mean static permittivity": {"PBEsol": -0.9, "LDA": 4.2, "methods_agree_on_the_sign": "no"}, "the gap, in eV": {"PBEsol": 0.32, "LDA": 0.43, "HSE06": 0.39, "dielectric-dependent hybrid": 0.44, "methods_agree_on_the_sign": "yes"}}, "notes_on_the_results": {"doubts": ["In r²SCAN+rVV10, PBEsol and the LDA a vibration that carries a dipole is so soft that the static permittivity normal to the film is uncertain by more than 20%.", "The dopants have one of several orientations to the film, the same at every strain. In the stress-free cell, PBEsol's permittivity is 52.5 normal to this plane, and 52.5 to 111 over the planes that are equivalent without dopants or distortions.", "In PBEsol and the LDA a field of 1 MV/cm seems to switch the cell to another polarisation or form, which may even lie slightly lower, so the permittivity between the fields includes that jump, and may not be reversible.", "In r²SCAN+rVV10, PBEsol and the LDA the cell is polar, so its permittivity may be a frozen ferroelectric's, and far from that at room temperature.", "In r²SCAN+rVV10 a vibration is so flat that the space group, and the directions of any tilts or polarisation, aren't settled."]}, "run_times": ["a search with the learned potential PET-MAD, 2 runs (20 atoms): 75 to 127 s each on 16 vCPUs (AMD EPYC, Intel Xeon).", "PBEsol relaxation in VASP, 6 runs (20 atoms): 199 to 1,094 s each on 16 vCPUs (AMD EPYC, Intel Xeon).", "PBEsol forces on displaced atoms in VASP, 14 runs (20 atoms): 652 to 1,348 s each on 16 vCPUs (AMD EPYC, Intel Xeon).", "r²SCAN+rVV10 relaxation in VASP, 4 runs (20 atoms): 583 to 1,344 s each on 16 vCPUs (AMD EPYC, Intel Xeon).", "PBEsol permittivity and Born charges by perturbation theory in VASP, 3 runs (20 atoms): 516 to 935 s each on 16 vCPUs (AMD EPYC, Intel Xeon).", "r²SCAN+rVV10 forces on displaced atoms in VASP, 14 runs (20 atoms): 504 to 1,131 s each on 16 vCPUs (AMD EPYC, Intel Xeon).", "r²SCAN+rVV10 relaxation under constant forces in VASP, 4 runs (20 atoms): 942 to 1,294 s each on 16 vCPUs (AMD EPYC, Intel Xeon).", "r²SCAN+rVV10 levels on a fine mesh in VASP (20 atoms): 309 s on 16 vCPUs (AMD EPYC).", "PBEsol relaxation under constant forces in VASP, 2 runs (20 atoms): 228 to 622 s each on 16 vCPUs (AMD EPYC, Intel Xeon).", "PBEsol levels on a fine mesh in VASP, 3 runs (20 atoms): 244 to 260 s each on 16 vCPUs (AMD EPYC).", "LDA relaxation in VASP, 2 runs (20 atoms): 270 to 567 s each on 16 vCPUs (AMD EPYC).", "LDA forces on displaced atoms in VASP, 5 runs (20 atoms): 547 to 782 s each on 16 vCPUs (AMD EPYC).", "LDA permittivity and Born charges by perturbation theory in VASP (20 atoms): 619 s on 16 vCPUs (AMD EPYC).", "LDA relaxation under constant forces in VASP, 2 runs (20 atoms): 534 to 597 s each on 16 vCPUs (AMD EPYC).", "LDA levels on a fine mesh in VASP (20 atoms): 132 s on 16 vCPUs (Intel Xeon).", "HSE06 single point in VASP, 2 runs (20 atoms): 494 to 545 s each on 32 vCPUs (AMD EPYC).", "dielectric-dependent hybrid single point in VASP (20 atoms): 588 s on 32 vCPUs (AMD EPYC)."]}